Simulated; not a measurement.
{"formula": "LiVF3", "space_group": "R3c", "property": "band gap", "method": {"name": "HSE06, without phonons or spin–orbit coupling", "program": "dft", "known_error": "In our tests on 44 magnetic insulators of 3d metals, HSE06 missed the measured gap, mostly an edge of absorption, by 0.7 eV on average, and was usually too wide."}, "notes": ["Excitations within a partly filled d shell can absorb light far below this gap.", "The remaining notes are on the crystal's structure and ground state.", "r²SCAN+U can choose the wrong magnetic order, or give one to a crystal that really has none."], "values": {"band_gap_eV": 3.77, "gap_type": "direct", "valence_top_at": "Γ", "conduction_bottom_at": "Γ", "least_direct_gap_eV": 3.77, "sizes_of_the_largest_moments_within_atomic_spheres_μB": {"V": 2.29}}, "structure": {"cell": {"a": 5.167, "c": 14.115}, "sites": [["Li", "6a", 0, 0, 0], ["V", "6a", 0, 0, 0.2074], ["F", "18b", 0.0074, 0.3165, 0.1146]], "relaxed_in": "r²SCAN+U (U = 1 eV on V)", "starting_structure": "a calculated one from the Materials Project"}, "ground_state": {"method": "r²SCAN+U", "program": "dft", "energy_above_hull_meV_per_atom": 23, "band_gap_eV": 2.69, "magnetic_order": "ferromagnetic"}, "notes_on_the_results": {"notes": ["Both edges belong to the majority spin.", "The remaining notes are on the crystal's structure and ground state.", "The gap depends on the magnetic order: on the k-points of the final runs in r²SCAN+U, an order with opposed spins at +1.2 meV per V has a gap about 0.3 eV wider than the given order's."]}, "run_times": {"this_property": ["HSE06 single point (10 atoms, 4×4×4 k-mesh, spin-polarised): 14 s on 16 vCPUs (AMD EPYC)."]}}